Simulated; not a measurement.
{"formula": "MnWO4", "space_group": "Cmcm", "property": "magnetic ground state among collinear orders", "method": {"name": "r²SCAN+U (U = 1.7 eV on Mn and 3 eV on W)", "program": "dft", "known_error": "On oxides and halides with a U in our tests, it told rightly whether a magnet has a net moment or is an antiferromagnet in 158 of 184, missed measured ordered moments by 0.3 μB on average, and gave an order to 10 of 11 that really have none. Its competing phases and elements may have used any of our builds. Put on one zero, their energies agreed within 0.13 meV per atom in nine of ten, but about one magnetic run in fifty ended in another state."}, "notes": ["The moments are spins alone, and a site's is that within a sphere whose radius is about 0.4 of its atom's shortest bond.", "The values with spin–orbit coupling rest on a further run, with no atom moved and the spins started along c. All the others leave it out.", "In our tests on oxides of divalent Mn or Ni, the gap in r²SCAN with a U was mostly too narrow, by up to 1.8 eV."], "caution": "Some of these results are doubtful; see the notes after them.", "structure": {"cell": {"a": 5.882, "b": 8.806, "c": 6.645}, "sites": [["Mn", "4a", 0, 0, 0], ["W", "4c", 0, 0.3553, 0.25], ["O", "8f", 0, 0.2382, 0.036], ["O", "8g", 0.2471, 0.9726, 0.25]], "relaxed_in": "r²SCAN+U (U = 1.7 eV on Mn and 3 eV on W)", "starting_structure": "a calculated one from the Open Quantum Materials Database"}, "values": {"magnetic_order": "antiferromagnetic", "kind_of_order_is_decided_in_this_method": true, "net_moment_μB_per_formula_unit": 0.0, "site_moments_μB": {"Mn": [4.2, -4.2]}, "with_spin_orbit": {"sizes_of_spin_moments_μB": {"Mn": 4.2}}, "without_it_on_the_same_k_points": {"sizes_of_spin_moments_μB": {"Mn": 4.2}}, "list_of_orders": [{"order": "the ground state's order (spins opposed in all of the Mn–Mn pairs at 3.32 Å and all at 5.29 Å)", "energy_meV_per_magnetic_atom": -6.2}, {"order": "spins opposed in all of the Mn–Mn pairs at 3.32 Å and half at 5.29 Å", "energy_meV_per_magnetic_atom": -5.4}, {"order": "spins opposed in half of the Mn–Mn pairs at 3.32 Å and all at 5.29 Å", "energy_meV_per_magnetic_atom": -4.4}, {"order": "spins opposed in all of the Mn–Mn pairs at 3.32 Å and none at 5.29 Å", "energy_meV_per_magnetic_atom": -4.4}, {"order": "parallel spins", "energy_meV_per_magnetic_atom": 0}]}, "ground_state": {"method": "r²SCAN+U", "program": "dft", "energy_above_hull_meV_per_atom": 74}, "notes_on_the_results": {"notes": ["By their coarse meshes of k-points, the list's energies can be several meV off.", "The crystal lies 74 meV per atom above another structure of this formula, a measured one (COD 9013908) in space group P2/c.", "Spins are opposed in all of the Mn–Mn pairs at 3.32 Å. The spins form alternating (011) layers, 2.7 Å apart.", "This is the lowest state found from nine collinear starts. The list's distances and energies, per Mn, are from rougher runs with fewer k-points, on the structure relaxed from parallel spins. With the full k-points, and relaxed only where that promised a gain, this state lies 6.2 meV per Mn below parallel spins. Relaxing this order promised next to no gain, so its structure is the one to which the parallel start relaxed. The list leaves out further states, from −3.4 up."]}}